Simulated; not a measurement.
{"formula": "VFe4Ge", "space_group": "C2/m", "property": "relaxed structure and formation energy", "method": {"name": "r²SCAN", "program": "dft", "known_error": "On magnetic metals in our tests, it missed measured formation enthalpies by 0.08 eV per atom and volumes by 2% on average. Its competing phases and elements may have used any of our builds. Put on one zero, their energies agreed within 0.13 meV per atom in nine of ten, but about one magnetic run in fifty ended in another state."}, "notes": ["A learned potential took the relaxation's first steps, and DFT finished it. No distortion of lower symmetry was looked for, except any that an order of spins or orbitals brings, so the crystal may be unstable against one.", "The hull is built from a list of measured and predicted phases of these elements, in the same method. Most of those were relaxed by a learned potential and then loosely by DFT, which in a few left the potential's cell as it was.", "In our tests the cohesive energies of 22 transition metals missed by 0.4 eV per atom on average, and a compound carries its elements' errors in proportion.", "The states at the Fermi level are averaged over about 0.1 eV.", "A label such as Fe1 counts that element's sites, in the structure's order.", "The formation energy is relative to bcc V, ferromagnetic bcc Fe and diamond Ge.", "Our list of phases has no other structure of this formula, so none was compared.", "r²SCAN puts the magnetic metals Cr, Fe and Co too low in energy beside many of their compounds, so one that has been made can seem unstable, most of all where that element is among its competing phases. In our tests, the formation energies of CoSb, Co₂P, Zr₂Co, HfCo₂, FeGe, FeSi and Cr₃Si lay about 0.1 to 0.2 eV per atom above measured ones, but those of Pt's alloys with Cr or Fe (CrPt₃, FePt, FePt₃ and Fe₃Pt) lay about as far below.", "r²SCAN can give a metal moments that are too large, or that the real one lacks, and can choose the wrong order."], "structure": {"cell": {"a": 8.854, "b": 3.046, "c": 5.758, "beta": 108.7}, "sites": [["V", "2a", 0, 0, 0], ["Fe", "4i", 0.327, 0, 0.6677], ["Fe", "4i", 0.3314, 0, 0.1599], ["Ge", "2c", 0, 0, 0.5]], "relaxed_in": "r²SCAN", "before_relaxation": {"source": "a calculated one from the Alexandria database", "space_group": "C2/m", "cell": {"a": 8.847, "b": 3.01, "c": 5.71, "beta": 108.78}, "sites": [["V", "2a", 0, 0, 0], ["Fe", "4i", 0.3301, 0, 0.6681], ["Fe", "4i", 0.3316, 0, 0.1601], ["Ge", "2c", 0, 0, 0.5]]}}, "values": {"formation_energy_eV_per_atom": -0.065, "energy_above_hull_meV_per_atom": 82, "cohesive_energy_eV_per_atom": 4.6, "band_gap_eV": 0.0, "states_at_fermi_level_per_eV_per_atom": 0.62, "unenhanced_sommerfeld_coefficient_mJ_per_K2_per_mol_of_atoms": 1.46, "density_g_per_cm3": 7.83, "volume_Å3_per_atom": 12.26, "magnetic_order": "ferrimagnetic", "kind_of_order_is_decided_in_this_method": true, "net_moment_μB_per_formula_unit": 8.22, "dimensions_of_bonding": 3, "is_polar": false, "nearest_neighbours_Å": {"Fe–Fe": 2.47, "V–Fe": 2.51, "Fe–Ge": 2.55}, "neighbours": {"V": "10 Fe (4 at 2.51, 4 at 2.54 and 2 at 2.78 Å), 2 Ge at 2.88 Å and 2 V at 3.05 Å", "Fe1": "7 Fe (4 at 2.48 to 2.49 and 3 at 2.82 to 2.94 Å), 2 V at 2.54 Å and 3 Ge (2 at 2.56 and 1 at 2.74 Å)", "Fe2": "7 Fe (4 at 2.47 to 2.48 and 3 at 2.82 to 2.94 Å), 3 V (2 at 2.51 and 1 at 2.78 Å) and 2 Ge at 2.55 Å", "Ge": "10 Fe (4 at 2.55, 4 at 2.56 and 2 at 2.74 Å) and 2 V at 2.88 Å"}, "shortest_distances_of_other_pairs_Å": {"Ge–Ge": 3.05}, "lowest_mixture_of_other_formulas": [{"formula": "Fe9Ge", "space_group": "C2/m", "share_of_atoms": 0.699, "formation_energy_eV_per_atom": -0.05, "structure_is_by_analogy": true}, {"formula": "V5Ge3", "space_group": "I4/mcm", "share_of_atoms": 0.258, "formation_energy_eV_per_atom": -0.422, "structure_is_from": "the Materials Project"}, {"formula": "VFe7", "space_group": "I4/mmm", "share_of_atoms": 0.043, "formation_energy_eV_per_atom": -0.08, "structure_is_from": "our own calculations"}], "energy_above_that_mixture_meV_per_atom": 82}, "run_times": {"relaxation_and_ground_state": ["The learned potential PET-OMat, first guess at the structure, which DFT may not use (6 atoms): 9 s on 4 vCPUs (AMD EPYC).", "r²SCAN single point (6 atoms, 120 k-points, spin-polarised): 20 s on 4 vCPUs (AMD EPYC).", "r²SCAN relaxation, 4 runs (spin-polarised): from 12 s (6 atoms, 576 k-points, 7 steps) to 31 s (12 atoms, 240 k-points, 10 steps) on 16 vCPUs (AMD EPYC), summing to 83 s.", "r²SCAN single point (6 atoms, 756 k-points, light settings): 9 s on 4 vCPUs (AMD EPYC).", "r²SCAN single point, 35 runs (spin-polarised): from 6 s (6 atoms, 756 k-points, light settings) to 22 s (12 atoms, 616 k-points) on 16 vCPUs, summing to 7.1 min.", "r²SCAN single point with band energies, 2 runs (6 atoms, 1,152 k-points, spin-polarised): 17 s (bands at 435 k-points) and 18 s (bands at 434 k-points) on 16 vCPUs (AMD EPYC).", "Together these used 2.5 vCPU-hours."]}}